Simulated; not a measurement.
{"film": "amorphous InGaZnO₄", "defect": "one H in an oxygen vacancy", "method": "Plane-wave PAW DFT in VASP 6.6.1, with the potentials In_d, Ga_d_GW, Zn, O and H, at 450 eV, in a periodic amorphous cell of about 72 metal atoms, made self-consistent at the one k-point (¼, ¼, ¼). Each run begins with a rough one in PBEsol, which in a charged cell gives a BRMIX warning, as it starts from neutral atoms. Every run is a single point at a structure that r²SCAN relaxed in our DFT code, in a cell that a learned potential had quenched. A defect's structure is a minimum from a search about one site. It needn't be the lowest there, nor its charge the stable one. The cell has one defect for about 100 O, and a uniform background cancels any charge. Its O are matched to the perfect film's by the least movement, which also names any vacant site, and a distance from the defect is from the nearest of that site and its H. r²SCAN and LAK are meta-GGAs, and HSE06 is a screened hybrid. A shift is a core electron's binding energy, as XPS sees it, less its element's mean in the perfect cell. An initial-state shift has no hole, and is that of the depth of r²SCAN's 1s level, for the metals too. A shift with the hole comes from the cost in total energy of taking an electron from one atom's O 1s, In 3d, Ga 2p or Zn 2p shell and out of the cell, while the valence electrons relax, without spin, and the atoms and the other core electrons are held. That cost less the 1s level's depth is set against its mean over eight O, or two atoms of that metal, drawn at random from the perfect cell, and the difference is added to the initial-state shift. A defect's cell is aligned with the perfect one on the levels of the half of the atoms that lie furthest from the defect. The atoms described are any hydroxyl's O, the nearest metal to any H on metal and, where electrons are trapped, the nearby metal or pair of metals whose spheres gain most s electrons in r²SCAN. Beside an H, those must also match the metals that hold the electrons in our DFT code. If that leaves no O or no metal, the most changed one is added, which is that within 4 Å whose 1s level the defect moves most, up or down. In, Ga and Zn count as bonded to O within 2.65, 2.35 and 2.5 Å, and to H within 2.45, 2.2 and 2.25, and H to O within 1.3.", "film's_making": "The film is modelled by 8 cubic, periodic and stoichiometric cells of 168 atoms, with no surface and no hydrogen of their own. A learned potential cooled each from a melt, at 10 K/ps from 1,900 to 700 K, at no pressure. r²SCAN relaxed the cells to zero pressure, though a cube keeps a shear stress of about 1 GPa, and aged them: it put a vacancy (neutral, and +2) or a proton at each O, or a hydride beside each metal atom, relaxed, undid that and relaxed again, and kept any form that was over 0.04 eV lower with no O–O or metal–metal bond. A wider search can still find lower ones. A sputtered or ALD film isn't made so, and its structure may differ.", "known_errors": "An initial-state shift can have the wrong sign beside a defect: in our first 450 or so defects, r²SCAN's hole added 0.4 to 1.0 eV at a hydroxyl, and took 0.3 to 1.0 eV from a metal with trapped electrons, 0.2 ± 0.1 from a hydride's metal and 0.1 ± 0.2 from an O beside a vacancy. Beside a charged defect that was alone, with no free carriers, the shifts would be roughly 0.2 eV higher for each positive charge and lower for each negative one, which can be 100% of them, and that isn't added. The few drawn atoms leave the zero of the shifts with a hole unsure by about 0.04 eV, or 8% of a shift of 0.5 eV. In five defects' cells, a cutoff of 600 eV or four k-points moved r²SCAN's shifts by at most 0.01 eV, or 2% of their mean size. Between gases, such shifts were within about 5% of those of PySCF with all electrons, though each metal had only two or three gases. No larger cell was tried, and no second code has repeated a film.", "lab_check": "Against hydroxyls' measured O 1s shifts in eight crystalline hydroxides and oxyhydroxides, r²SCAN's were 14% (0.16 eV) off on average, mostly too small, which passes our bar of 25%. LAK's and HSE06's were 12% off. In amorphous InGaZnO₄, ZnGa₂O₄ and ZnAl₂O₄, seven separations of O 1s from a metal's line, less the same in that metal's own oxide, were 92% (0.23 eV) off in r²SCAN, which misses that bar, though the sources themselves scatter by 0.1 to 0.3 eV. The shifts of metal–metal bonds in GaSe and InSe had the right sign and were 33% too small, but are too few for a test. No shift at a vacancy or a hydride was checked.", "series": "XPS shifts: single H atoms in oxygen vacancies in amorphous InGaZnO₄", "cell": {"name": "cell 6, site 132", "atoms_with_no_defect": "In24 Ga24 Zn24 O96", "side_Å": 12.75, "film's_density_g/cm³": 5.84}, "charge": "−1", "hydrogen_is": "H on metal", "metals_about_the_vacant_site_in_the_perfect_film": "GaZn3", "atoms_within_4_Å_of_the_defect_or_described_below,_by_their_numbers_in_this_cell,_xyz_in_Å": "the vacant site: 0.42 0.00 0.04; H 167: 0.00 0.00 0.00; Zn 71: -1.25 -0.98 -0.17; Zn 63: 0.44 0.54 -1.72; Zn 55: 1.92 -1.28 0.44; O 153: 2.15 -0.41 -1.45; O 98: 1.15 -1.47 2.30; O 112: -0.80 1.09 2.54; Ga 45: -0.86 2.47 1.29; O 75: -2.27 1.81 0.30; O 117: -1.12 1.72 -2.21; O 86: 2.17 1.34 2.18; O 132: -0.01 -0.94 -2.98; In 19: -0.93 -1.09 2.80; O 134: -1.12 -2.77 -1.01; O 125: -2.87 -0.50 -1.24; O 72: -2.36 -1.61 1.36; O 150: 0.44 3.29 0.36; O 93: 1.79 -2.90 -0.75; O 81: 1.59 2.26 -2.09; Ga 41: -2.74 1.34 -1.40; O 137: 3.79 -0.59 0.75; Ga 34: 3.63 1.24 1.07; In 20: 1.77 -1.95 -2.84; Zn 70: 3.50 0.80 -2.12; Zn 54: 2.24 -0.21 3.46; In 22: -1.91 -1.78 -2.96; In 23: 5.04 -0.96 -1.12", "about_this_form": ["A wider search in r²SCAN has since found a lower form at this site and charge.", "In r²SCAN this form's highest filled level lies over the conduction edge or within 0.3 eV of it, so in a larger cell the band may take its electrons.", "Its H is bonded as at charge +1, and metals nearby trap the two further electrons. Except in Ga-rich films with no In, such forms nearly always lie over their site's form at +1 in HSE06, even with the Fermi level at the conduction edge."], "atoms": [{"line": "O 1s of atom 153", "is": "the most changed O within 4 Å", "neighbours_(and_how_many_O_each_metal_has)": "Zn at 1.93 Å (4 O), Zn at 1.97 Å (4 O), Zn at 2.10 Å (4 O), In at 2.10 Å (5 O)", "from_the_defect_Å": 2.32, "in_the_perfect_film": "Zn at 1.89 Å (4 O), In at 2.10 Å (5 O), In at 2.12 Å (5 O)", "moved_from_there_Å": 1.91, "initial-state_shift_in_r²SCAN_eV": -0.42, "of_which_the_change_from_the_perfect_film_eV": -0.79, "shift_with_the_hole_eV": {"r²SCAN": -0.79, "LAK": -0.9, "HSE06": -0.88}}, {"line": "Zn 2p of atom 71", "is": "the nearest metal to an H on metal", "neighbours": "O at 1.98, 1.99 and 2.00 Å; H at 1.60 Å; nearest metal Zn at 2.75 Å", "from_the_defect_Å": 1.6, "in_the_perfect_film": "O at 1.94, 1.99, 1.99 and 1.99 Å; nearest metal Zn at 2.93 Å", "moved_from_there_Å": 0.09, "initial-state_shift_in_r²SCAN_eV": 0.64, "of_which_the_change_from_the_perfect_film_eV": 0.45, "shift_with_the_hole_eV": {"r²SCAN": 0.16, "LAK": 0.15, "HSE06": 0.15}}, {"line": "In 3d of atom 23", "is": "a metal with a share of the trapped electrons", "neighbours": "O at 2.09, 2.18, 2.28 and 2.44 Å; nearest metal Zn at 2.54 Å", "from_the_defect_Å": 4.86, "in_the_perfect_film": "O at 2.05, 2.11, 2.12, 2.14 and 2.27 Å; nearest metal Zn at 3.02 Å", "moved_from_there_Å": 0.38, "s_electrons_gained_in_r²SCAN": 0.2, "initial-state_shift_in_r²SCAN_eV": -0.11, "of_which_the_change_from_the_perfect_film_eV": -0.38, "shift_with_the_hole_eV": {"r²SCAN": -0.79, "LAK": -0.82, "HSE06": -0.9}}], "other_atoms_within_4_Å": {"columns": "the atom (and its neighbours), its distance from the defect in Å, its initial-state shift in r²SCAN, and the change in that from the perfect film, in eV", "rows": ["Zn 63 (4 O and 1 H, was 4 O) 1.84 -0.02 -0.17", "Zn 55 (4 O) 2.01 0.26 0.06", "O 98 (InZn3) 2.79 0.14 0.06", "O 112 (InGa2) 2.88 -0.20 0.09", "Ga 45 (4 O, was 5 O) 2.92 0.00 -0.10", "O 75 (Ga2Zn) 2.92 -0.60 -0.06", "O 117 (In2GaZn) 3.02 0.33 -0.05", "O 86 (GaZn2, was Ga2Zn2) 3.08 -0.52 -0.69", "O 132 (In2Zn) 3.13 -0.93 -0.58", "In 19 (5 O) 3.14 0.02 0.17", "O 134 (In2GaZn) 3.16 -0.54 -0.21", "O 125 (In2GaZn) 3.16 0.03 -0.09", "O 72 (In3Zn) 3.17 -0.09 -0.12", "O 150 (In2Ga, was In2Ga2) 3.30 -0.29 -0.21", "O 93 (In2GaZn) 3.30 0.13 -0.38", "O 81 (InGaZn3) 3.32 -0.20 -0.42", "Ga 41 (4 O) 3.35 -0.22 -0.13", "O 137 (InGaZn2) 3.50 0.14 -0.57", "Ga 34 (4 O) 3.60 -0.05 -0.26", "In 20 (5 O) 3.72 0.29 -0.02", "Zn 70 (4 O) 3.84 0.38 -0.06", "Zn 54 (4 O) 3.89 -0.45 -0.14", "In 22 (6 O) 3.94 -0.39 -0.33"]}, "initial-state_shifts_in_r²SCAN_of_the_cell's_95_O": {"mean_change_from_the_perfect_film_of_the_14_within_4_Å_eV": -0.29, "greatest_eV": {"here": 0.83, "at_the_same_sites_in_the_perfect_film": 0.78}, "number_over_+0.8_eV": {"here": 1, "at_the_same_sites_in_the_perfect_film": 0}}, "rough_addition_to_the_shifts_beside_the_defect_if_it_were_alone,_with_no_background_or_free_carriers,_as_a_point_charge_in_the_film's_calculated_static_permittivity_eV": -0.2, "mean_seconds_for_one_hole_on_16_vCPUs,_with_the_last_two_starting_from_r²SCAN's_orbitals": {"the start in PBEsol": 215, "r²SCAN": 394, "LAK": 445, "HSE06": 2555}, "run_times": ["r²SCAN ground state, with core levels and field gradients, in VASP, 2 runs (168 atoms): 497 to 744 s each on 16 vCPUs (AMD EPYC, Intel Xeon).", "single points with a core hole in r²SCAN, then LAK, then HSE06, in VASP, 3 runs (168 atoms): 3,205 to 3,880 s each on 16 vCPUs (AMD EPYC, Intel Xeon).", "LAK ground state, with core levels and field gradients, in VASP (168 atoms): 620 s on 16 vCPUs (AMD EPYC).", "HSE06 ground state, with core levels and field gradients, in VASP (168 atoms): 2,955 s on 16 vCPUs (AMD EPYC)."]}